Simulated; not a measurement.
{"material": "amorphous Si₀.₉Y₀.₁O₁.₆₇N₀.₁₉ on GaN", "family": "amorphous insulators on GaN and silicon carbide", "design": {"channel": "GaN", "host": "Si", "guest": "Y", "share": 0.1, "nitrogen": 0.1}, "what": "one periodic stack of amorphous Si₀.₉Y₀.₁O₁.₆₇N₀.₁₉ and GaN(0001), with two interfaces", "formula": "Ga120Y4H18N128O79Si38", "method": "Quenched from the melt with the learned potential PET-MAD, and partly relaxed in r²SCAN with the channel's inner planes held. The barriers use this stack's line-up, HSE06 edges for the channel, and dielectric-dependent PBE0 edges for the vibrating glass. The channel is two mirrored halves, whose backs are capped with hydrogen and face each other across a gap.", "check_against_measurements": {"summary": "Barriers for holes were compared with 18 photoemission values from three groups, mostly of simple oxides on GaN. A change of insulator within one group's values was 0.63 eV off, against 1.03 eV for predicting no change, but among the metal oxides alone it was hardly better than predicting no change. Barriers for electrons failed the same check (1.6 eV off, no better than no change), and oxynitrides, the interface's own dipole and the other properties are unchecked.", "properties": {"barrier for holes": {"bar": "missed, with an error in a change of 0.63 eV, where 0.5 was allowed and predicting no change gives 1.03", "least_change_taken_as_resolved": "0.65 eV"}}, "failed": {"barrier for electrons": "an error in a change of 1.63 eV, against a bar of 0.50 and 1.60 for predicting no change"}}, "known_limit": "Against 12 measured cases on GaN and SiC, ten of this method's conduction edges were within about 0.8 eV, as often high as low. MgO's was about 3 eV too low, and that of an oxide of Al and Ti 1.5 eV too high. So a change in the barrier for electrons between insulators was no better than predicting none.", "caveats": ["By our own rule, a cell is partly crystallised if its cations' strongest Bragg peak is over half a perfect crystal's. Glassy ones have 0.15 to 0.4 of it, and some lie between.", "The hybrid's gaps of these glasses can miss those of real films by about 2 eV either way. Silica's is 9.9 eV against a measured 8.9 (Afanas'ev and Stesmans, 2000), and MgO's barriers on GaN are 2.3 eV for holes and 0.1 for electrons, against a measured 1.2 and 2.8 (Supardan and colleagues, 2019)."], "against_photoemission": "This very pair wasn't compared. In the check's SiO₂ on GaN, the barrier for holes is within 0.1 eV of the median of 2 series of measurements (whose values span 1.2 eV). Nitrogen moves the valence edge, and this design may miss by another amount.", "quench_ps": 13.8, "partly_crystallised": false, "strongest_bragg_peak_of_the_cations": 0.209, "barriers_ev": {"electrons": 3.618, "holes": 1.11}, "r2scan_gap_at_one_k_point_ev": 0.165, "largest_force_left_ev_angstrom": 0.122, "structure_from_learned_potential": {"lattice_angstrom": [[9.567, 5.524, 0.0], [-9.567, 5.524, 0.0], [0.0, 0.0, 47.026]], "sites_fractional": [["Ga", 0.0044, 0.5, 0.5953], ["Ga", 0.1711, 0.8365, 0.5896], ["Ga", 0.0033, 0.0002, 0.5948], ["Ga", 0.1636, 0.3287, 0.5958], ["Ga", 0.3399, 0.6643, 0.5967], ["Ga", 0.3372, 0.1768, 0.5962], ["Ga", 0.5094, 0.5042, 0.5963], ["Ga", 0.6771, 0.8343, 0.5976], ["Ga", 0.5014, 0.0002, 0.5967], ["Ga", 0.6678, 0.3259, 0.5988], ["Ga", 0.8356, 0.6666, 0.6016], ["Ga", 0.8353, 0.1628, 0.5945], ["N", 0.176, 0.6709, 0.5828], ["N", 0.3353, 0.0067, 0.5828], ["N", 0.168, 0.1678, 0.5819], ["N", 0.3342, 0.4963, 0.5838], ["N", 0.5037, 0.8314, 0.5849], ["N", 0.5088, 0.3374, 0.5831], ["N", 0.6774, 0.6698, 0.5828], ["N", 0.8368, 0.9979, 0.5806], ["N", 0.6681, 0.1631, 0.5824], ["N", 0.8349, 0.4992, 0.5857], ["N", 0.0006, 0.8292, 0.5836], ["N", 0.0021, 0.3335, 0.5821], ["Ga", 0.168, 0.6659, 0.5405], ["Ga", 0.3353, 0.0028, 0.5407], ["Ga", 0.1666, 0.1668, 0.5408], ["Ga", 0.3337, 0.4991, 0.5416], ["Ga", 0.5015, 0.8333, 0.5421], ["Ga", 0.5021, 0.3345, 0.5417], ["Ga", 0.6691, 0.6679, 0.5418], ["Ga", 0.8331, 0.9994, 0.5406], ["Ga", 0.6673, 0.167, 0.5413], ["Ga", 0.8322, 0.5001, 0.5428], ["Ga", 0.9972, 0.8319, 0.5411], ["Ga", 0.0001, 0.3327, 0.5409], ["N", 0.0, 0.5, 0.5278], ["N", 0.1667, 0.8333, 0.5278], ["N", 0.0, 0.0, 0.5278], ["N", 0.1667, 0.3333, 0.5278], ["N", 0.3333, 0.6667, 0.5278], ["N", 0.3333, 0.1667, 0.5278], ["N", 0.5, 0.5, 0.5278], ["N", 0.6667, 0.8333, 0.5278], ["N", 0.5, 0.0, 0.5278], ["N", 0.6667, 0.3333, 0.5278], ["N", 0.8333, 0.6667, 0.5278], ["N", 0.8333, 0.1667, 0.5278], ["Ga", 0.0, 0.5, 0.4862], ["Ga", 0.1667, 0.8333, 0.4862], ["Ga", 0.0, 0.0, 0.4862], ["Ga", 0.1667, 0.3333, 0.4862], ["Ga", 0.3333, 0.6667, 0.4862], ["Ga", 0.3333, 0.1667, 0.4862], ["Ga", 0.5, 0.5, 0.4862], ["Ga", 0.6667, 0.8333, 0.4862], ["Ga", 0.5, 0.0, 0.4862], ["Ga", 0.6667, 0.3333, 0.4862], ["Ga", 0.8333, 0.6667, 0.4862], ["Ga", 0.8333, 0.1667, 0.4862], ["N", 0.1667, 0.6667, 0.4726], ["N", 0.3333, 1.0, 0.4726], ["N", 0.1667, 0.1667, 0.4726], ["N", 0.3333, 0.5, 0.4726], ["N", 0.5, 0.8333, 0.4726], ["N", 0.5, 0.3333, 0.4726], ["N", 0.6667, 0.6667, 0.4726], ["N", 0.8333, 1.0, 0.4726], ["N", 0.6667, 0.1667, 0.4726], ["N", 0.8333, 0.5, 0.4726], ["N", 0.0, 0.8333, 0.4726], ["N", 1.0, 0.3333, 0.4726], ["Ga", 0.1667, 0.6667, 0.431], ["Ga", 0.3333, 1.0, 0.431], ["Ga", 0.1667, 0.1667, 0.431], ["Ga", 0.3333, 0.5, 0.431], ["Ga", 0.5, 0.8333, 0.431], ["Ga", 0.5, 0.3333, 0.431], ["Ga", 0.6667, 0.6667, 0.431], ["Ga", 0.8333, 1.0, 0.431], ["Ga", 0.6667, 0.1667, 0.431], ["Ga", 0.8333, 0.5, 0.431], ["Ga", 0.0, 0.8333, 0.431], ["Ga", 1.0, 0.3333, 0.431], ["N", 0.0, 0.5, 0.4173], ["N", 0.1667, 0.8333, 0.4173], ["N", 0.0, 0.0, 0.4173], ["N", 0.1667, 0.3333, 0.4173], ["N", 0.3333, 0.6667, 0.4173], ["N", 0.3333, 0.1667, 0.4173], ["N", 0.5, 0.5, 0.4173], ["N", 0.6667, 0.8333, 0.4173], ["N", 0.5, 0.0, 0.4173], ["N", 0.6667, 0.3333, 0.4173], ["N", 0.8333, 0.6667, 0.4173], ["N", 0.8333, 0.1667, 0.4173], ["Ga", 0.0, 0.5, 0.3757], ["Ga", 0.1667, 0.8333, 0.3757], ["Ga", 0.0, 0.0, 0.3757], ["Ga", 0.1667, 0.3333, 0.3757], ["Ga", 0.3333, 0.6667, 0.3757], ["Ga", 0.3333, 0.1667, 0.3757], ["Ga", 0.5, 0.5, 0.3757], ["Ga", 0.6667, 0.8333, 0.3757], ["Ga", 0.5, 0.0, 0.3757], ["Ga", 0.6667, 0.3333, 0.3757], ["Ga", 0.8333, 0.6667, 0.3757], ["Ga", 0.8333, 0.1667, 0.3757], ["N", 0.1667, 0.6667, 0.3621], ["N", 0.3333, 1.0, 0.3621], ["N", 0.1667, 0.1667, 0.3621], ["N", 0.3333, 0.5, 0.3621], ["N", 0.5, 0.8333, 0.3621], ["N", 0.5, 0.3333, 0.3621], ["N", 0.6667, 0.6667, 0.3621], ["N", 0.8333, 1.0, 0.3621], ["N", 0.6667, 0.1667, 0.3621], ["N", 0.8333, 0.5, 0.3621], ["N", 0.0, 0.8333, 0.3621], ["N", 1.0, 0.3333, 0.3621], ["H", 0.3333, 1.0, 0.3404], ["H", 0.1667, 0.1667, 0.3404], ["H", 0.3333, 0.5, 0.3404], ["H", 0.5, 0.8333, 0.3404], ["H", 0.6667, 0.6667, 0.3404], ["H", 0.6667, 0.1667, 0.3404], ["H", 0.8333, 0.5, 0.3404], ["H", 0.0, 0.8333, 0.3404], ["H", 1.0, 0.3333, 0.3404], ["Ga", 0.0017, 0.4948, 0.9987], ["Ga", 0.164, 0.8328, 0.0], ["Ga", 0.9996, 0.9997, 0.0009], ["Ga", 0.171, 0.3294, 0.0028], ["Ga", 0.3383, 0.6672, 0.9999], ["Ga", 0.3315, 0.1639, 0.9978], ["Ga", 0.5028, 0.4995, 0.9995], ["Ga", 0.6662, 0.8343, 0.002], ["Ga", 0.4971, 0.9977, 0.9983], ["Ga", 0.6685, 0.3388, 0.9991], ["Ga", 0.8381, 0.669, 0.0037], ["Ga", 0.8345, 0.1672, 0.002], ["N", 0.168, 0.6643, 0.0119], ["N", 0.3333, 0.998, 0.0128], ["N", 0.1655, 0.1615, 0.0147], ["N", 0.3369, 0.4999, 0.0135], ["N", 0.5025, 0.8358, 0.0144], ["N", 0.4994, 0.3314, 0.0134], ["N", 0.6685, 0.6697, 0.0139], ["N", 0.8311, 0.0007, 0.0141], ["N", 0.6665, 0.1682, 0.0112], ["N", 0.8396, 0.5011, 0.0139], ["N", 0.0007, 0.8354, 0.0157], ["N", 0.0012, 0.3301, 0.0146], ["Ga", 0.1666, 0.6663, 0.0544], ["Ga", 0.3333, 0.0002, 0.0545], ["Ga", 0.1672, 0.1655, 0.0556], ["Ga", 0.3346, 0.5005, 0.0552], ["Ga", 0.5001, 0.8341, 0.0555], ["Ga", 0.4993, 0.3325, 0.0546], ["Ga", 0.6663, 0.6667, 0.0557], ["Ga", 0.8335, 0.0001, 0.0559], ["Ga", 0.6658, 0.1668, 0.0545], ["Ga", 0.8344, 0.4994, 0.0554], ["Ga", 0.0008, 0.8341, 0.0562], ["Ga", 0.0004, 0.3334, 0.0558], ["N", 0.0, 0.5, 0.0688], ["N", 0.1667, 0.8333, 0.0688], ["N", 0.0, 0.0, 0.0688], ["N", 0.1667, 0.3333, 0.0688], ["N", 0.3333, 0.6667, 0.0688], ["N", 0.3333, 0.1667, 0.0688], ["N", 0.5, 0.5, 0.0688], ["N", 0.6667, 0.8333, 0.0688], ["N", 0.5, 0.0, 0.0688], ["N", 0.6667, 0.3333, 0.0688], ["N", 0.8333, 0.6667, 0.0688], ["N", 0.8333, 0.1667, 0.0688], ["Ga", 0.0, 0.5, 0.1105], ["Ga", 0.1667, 0.8333, 0.1105], ["Ga", 0.0, 0.0, 0.1105], ["Ga", 0.1667, 0.3333, 0.1105], ["Ga", 0.3333, 0.6667, 0.1105], ["Ga", 0.3333, 0.1667, 0.1105], ["Ga", 0.5, 0.5, 0.1105], ["Ga", 0.6667, 0.8333, 0.1105], ["Ga", 0.5, 0.0, 0.1105], ["Ga", 0.6667, 0.3333, 0.1105], ["Ga", 0.8333, 0.6667, 0.1105], ["Ga", 0.8333, 0.1667, 0.1105], ["N", 0.1667, 0.6667, 0.1241], ["N", 0.3333, 1.0, 0.1241], ["N", 0.1667, 0.1667, 0.1241], ["N", 0.3333, 0.5, 0.1241], ["N", 0.5, 0.8333, 0.1241], ["N", 0.5, 0.3333, 0.1241], ["N", 0.6667, 0.6667, 0.1241], ["N", 0.8333, 1.0, 0.1241], ["N", 0.6667, 0.1667, 0.1241], ["N", 0.8333, 0.5, 0.1241], ["N", 0.0, 0.8333, 0.1241], ["N", 1.0, 0.3333, 0.1241], ["Ga", 0.1667, 0.6667, 0.1657], ["Ga", 0.3333, 1.0, 0.1657], ["Ga", 0.1667, 0.1667, 0.1657], ["Ga", 0.3333, 0.5, 0.1657], ["Ga", 0.5, 0.8333, 0.1657], ["Ga", 0.5, 0.3333, 0.1657], ["Ga", 0.6667, 0.6667, 0.1657], ["Ga", 0.8333, 1.0, 0.1657], ["Ga", 0.6667, 0.1667, 0.1657], ["Ga", 0.8333, 0.5, 0.1657], ["Ga", 0.0, 0.8333, 0.1657], ["Ga", 1.0, 0.3333, 0.1657], ["N", 0.0, 0.5, 0.1793], ["N", 0.1667, 0.8333, 0.1793], ["N", 0.0, 0.0, 0.1793], ["N", 0.1667, 0.3333, 0.1793], ["N", 0.3333, 0.6667, 0.1793], ["N", 0.3333, 0.1667, 0.1793], ["N", 0.5, 0.5, 0.1793], ["N", 0.6667, 0.8333, 0.1793], ["N", 0.5, 0.0, 0.1793], ["N", 0.6667, 0.3333, 0.1793], ["N", 0.8333, 0.6667, 0.1793], ["N", 0.8333, 0.1667, 0.1793], ["Ga", 0.0, 0.5, 0.2209], ["Ga", 0.1667, 0.8333, 0.2209], ["Ga", 0.0, 0.0, 0.2209], ["Ga", 0.1667, 0.3333, 0.2209], ["Ga", 0.3333, 0.6667, 0.2209], ["Ga", 0.3333, 0.1667, 0.2209], ["Ga", 0.5, 0.5, 0.2209], ["Ga", 0.6667, 0.8333, 0.2209], ["Ga", 0.5, 0.0, 0.2209], ["Ga", 0.6667, 0.3333, 0.2209], ["Ga", 0.8333, 0.6667, 0.2209], ["Ga", 0.8333, 0.1667, 0.2209], ["N", 0.1667, 0.6667, 0.2345], ["N", 0.3333, 1.0, 0.2345], ["N", 0.1667, 0.1667, 0.2345], ["N", 0.3333, 0.5, 0.2345], ["N", 0.5, 0.8333, 0.2345], ["N", 0.5, 0.3333, 0.2345], ["N", 0.6667, 0.6667, 0.2345], ["N", 0.8333, 1.0, 0.2345], ["N", 0.6667, 0.1667, 0.2345], ["N", 0.8333, 0.5, 0.2345], ["N", 0.0, 0.8333, 0.2345], ["N", 1.0, 0.3333, 0.2345], ["H", 0.3333, 1.0, 0.2562], ["H", 0.1667, 0.1667, 0.2562], ["H", 0.3333, 0.5, 0.2562], ["H", 0.5, 0.8333, 0.2562], ["H", 0.6667, 0.6667, 0.2562], ["H", 0.6667, 0.1667, 0.2562], ["H", 0.8333, 0.5, 0.2562], ["H", 0.0, 0.8333, 0.2562], ["H", 1.0, 0.3333, 0.2562], ["Si", 0.3083, 0.649, 0.7874], ["O", 0.3366, 0.6178, 0.641], ["Si", 0.2354, 0.8521, 0.847], ["N", 0.3244, 0.3612, 0.775], ["O", 0.2083, 0.1748, 0.6806], ["Si", 0.8189, 0.1547, 0.6831], ["O", 0.6891, 0.316, 0.7158], ["Si", 0.6045, 0.1005, 0.7657], ["N", 0.9629, 0.5471, 0.7858], ["O", 0.0572, 0.3034, 0.8599], ["O", 0.3043, 0.382, 0.8764], ["Si", 0.2452, 0.1432, 0.712], ["O", 0.9915, 0.9134, 0.7502], ["O", 0.3078, 0.1617, 0.9605], ["O", 0.4751, 0.3227, 0.9068], ["Si", 0.6067, 0.4476, 0.8924], ["O", 0.4171, 0.4915, 0.8268], ["O", 0.5482, 0.5771, 0.6322], ["O", 0.8615, 0.1463, 0.6319], ["O", 0.8892, 0.6937, 0.8281], ["O", 0.8488, 0.9803, 0.9106], ["O", 0.9577, 0.8119, 0.6923], ["Si", 0.0779, 0.9426, 0.7816], ["O", 0.19, 0.5052, 0.801], ["Si", 0.9776, 0.8266, 0.9498], ["O", 0.1335, 0.8708, 0.8691], ["O", 0.2356, 0.07, 0.7825], ["O", 0.9076, 0.4695, 0.8379], ["Si", 0.3951, 0.5045, 0.7516], ["O", 0.3704, 0.4371, 0.6724], ["Si", 0.8062, 0.2966, 0.7339], ["Y", 0.8305, 0.0016, 0.7485], ["Si", 0.8623, 0.4682, 0.8714], ["O", 0.1491, 0.5241, 0.6831], ["O", 0.648, 0.2785, 0.6365], ["O", 0.7201, 0.8158, 0.7257], ["Si", 0.3169, 0.7198, 0.8909], ["O", 0.5482, 0.5225, 0.9615], ["O", 0.3385, 0.2475, 0.6314], ["Si", 0.8343, 0.9916, 0.9453], ["O", 0.5241, 0.0768, 0.7351], ["O", 0.0918, 0.8076, 0.7856], ["O", 0.6272, 0.9852, 0.8339], ["O", 0.6977, 0.4019, 0.873], ["Si", 0.1717, 0.4977, 0.6502], ["Si", 0.8637, 0.825, 0.8295], ["O", 0.6376, 0.9668, 0.7751], ["N", 0.9456, 0.9533, 0.9622], ["O", 0.9093, 0.3185, 0.6758], ["O", 0.9257, 0.5656, 0.6819], ["O", 0.6677, 0.8805, 0.9554], ["O", 0.2392, 0.4367, 0.7361], ["O", 0.2059, 0.757, 0.91], ["O", 0.065, 0.5187, 0.6317], ["N", 0.7646, 0.2442, 0.7674], ["Si", 0.536, 0.9363, 0.8054], ["O", 0.8784, 0.0483, 0.6784], ["O", 0.1052, 0.817, 0.9632], ["O", 0.4772, 0.1481, 0.6806], ["O", 0.0689, 0.3177, 0.9168], ["Si", 0.0774, 0.7683, 0.8965], ["O", 0.3496, 0.8334, 0.8651], ["O", 0.8761, 0.1554, 0.9568], ["Si", 0.1716, 0.2921, 0.7555], ["O", 0.9678, 0.9404, 0.8053], ["Si", 0.3758, 0.1044, 0.8037], ["Si", 0.687, 0.5236, 0.9501], ["O", 0.1355, 0.7055, 0.8311], ["O", 0.8331, 0.6732, 0.9621], ["O", 0.3002, 0.992, 0.8293], ["Si", 0.525, 0.1932, 0.7132], ["O", 0.5231, 0.5465, 0.7301], ["O", 0.814, 0.1582, 0.7188], ["O", 0.9072, 0.3723, 0.889], ["O", 0.4292, 0.6651, 0.8691], ["N", 0.4858, 0.0491, 0.7919], ["N", 0.4592, 0.2719, 0.8121], ["O", 0.1571, 0.3144, 0.9636], ["O", 0.957, 0.4319, 0.726], ["O", 0.2334, 0.6997, 0.7639], ["O", 0.0418, 0.7141, 0.7341], ["O", 0.7058, 0.7852, 0.8254], ["O", 0.4313, 0.6422, 0.7695], ["Si", 0.4624, 0.5904, 0.6577], ["O", 0.4057, 0.7792, 0.8088], ["Si", 0.565, 0.1337, 0.6541], ["Y", 0.97, 0.3575, 0.7996], ["O", 0.6961, 0.3923, 0.9618], ["Si", 0.3558, 0.34, 0.8101], ["Si", 0.9766, 0.618, 0.8183], ["O", 0.9521, 0.6205, 0.885], ["Si", 0.8601, 0.6647, 0.6743], ["N", 0.9995, 0.8478, 0.9141], ["Si", 0.0429, 0.8506, 0.7216], ["Si", 0.0623, 0.3949, 0.8877], ["Si", 0.0236, 0.3163, 0.9497], ["Si", 0.079, 0.6795, 0.7655], ["O", 0.1652, 0.345, 0.6398], ["O", 0.4884, 0.9665, 0.9597], ["O", 0.5763, 0.5523, 0.8729], ["O", 0.7107, 0.6103, 0.6903], ["Si", 0.4911, 0.8335, 0.9468], ["O", 0.3919, 0.6884, 0.9626], ["O", 0.1972, 0.979, 0.715], ["O", 0.5347, 0.6962, 0.6837], ["O", 0.7229, 0.8691, 0.6353], ["O", 0.4639, 0.0034, 0.6341], ["O", 0.8611, 0.6797, 0.6404], ["Y", 0.2784, 0.2541, 0.9254], ["Si", 0.4268, 0.5217, 0.8603], ["Si", 0.9856, 0.4683, 0.692], ["O", 0.7112, 0.5533, 0.9168], ["O", 0.2051, 0.2365, 0.8282], ["Si", 0.8655, 0.0094, 0.6442], ["O", 0.0046, 0.0097, 0.6334], ["N", 0.1222, 0.12, 0.8867], ["Si", 0.6278, 0.6731, 0.7085], ["O", 0.9949, 0.4353, 0.9611], ["O", 0.0197, 0.2239, 0.7706], ["O", 0.4623, 0.8028, 0.9125], ["O", 0.663, 0.0891, 0.6719], ["O", 0.4067, 0.2325, 0.7227], ["Si", 0.9791, 0.9661, 0.8925], ["Y", 0.6433, 0.8485, 0.8625], ["Si", 0.2715, 0.2903, 0.6562], ["O", 0.1438, 0.1697, 0.7327], ["O", 0.8873, 0.8934, 0.8627], ["O", 0.1918, 0.5518, 0.8879], ["Si", 0.1687, 0.2432, 0.8613]]}, "structure_after_r2scan": {"lattice_angstrom": [[9.567, 5.524, 0.0], [-9.567, 5.524, 0.0], [0.0, 0.0, 47.026]], "sites_fractional": [["Ga", 0.0023, 0.5, 0.5952], ["Ga", 0.1702, 0.837, 0.5904], ["Ga", 0.0013, 0.0007, 0.5954], ["Ga", 0.1628, 0.3296, 0.5962], ["Ga", 0.3379, 0.6646, 0.5973], ["Ga", 0.3358, 0.1779, 0.5965], ["Ga", 0.5069, 0.5047, 0.5968], ["Ga", 0.6754, 0.8344, 0.5981], ["Ga", 0.5004, 0.0014, 0.5969], ["Ga", 0.6665, 0.3269, 0.5989], ["Ga", 0.8341, 0.6672, 0.6019], ["Ga", 0.8344, 0.1636, 0.5942], ["N", 0.1749, 0.6715, 0.5828], ["N", 0.334, 0.0076, 0.5829], ["N", 0.1664, 0.1681, 0.5821], ["N", 0.3326, 0.4973, 0.5838], ["N", 0.5021, 0.832, 0.5851], ["N", 0.5074, 0.3384, 0.5832], ["N", 0.6759, 0.67, 0.583], ["N", 0.8354, 0.9979, 0.5806], ["N", 0.667, 0.1641, 0.5823], ["N", 0.8335, 0.5, 0.5856], ["N", 0.9996, 0.8301, 0.5839], ["N", 0.0019, 0.3345, 0.5819], ["Ga", 0.1682, 0.6662, 0.5407], ["Ga", 0.335, 0.0029, 0.5409], ["Ga", 0.1664, 0.167, 0.5411], ["Ga", 0.3334, 0.4992, 0.5418], ["Ga", 0.5013, 0.8333, 0.5424], ["Ga", 0.502, 0.3349, 0.5419], ["Ga", 0.669, 0.668, 0.5421], ["Ga", 0.8329, 0.9993, 0.5407], ["Ga", 0.667, 0.167, 0.5414], ["Ga", 0.8319, 0.5003, 0.5429], ["Ga", 0.9971, 0.8321, 0.5415], ["Ga", 0.0003, 0.3328, 0.5409], ["N", 0.0, 0.5, 0.5278], ["N", 0.1667, 0.8333, 0.5278], ["N", 0.0, 0.0, 0.5278], ["N", 0.1667, 0.3333, 0.5278], ["N", 0.3333, 0.6667, 0.5278], ["N", 0.3333, 0.1667, 0.5278], ["N", 0.5, 0.5, 0.5278], ["N", 0.6667, 0.8333, 0.5278], ["N", 0.5, 0.0, 0.5278], ["N", 0.6667, 0.3333, 0.5278], ["N", 0.8333, 0.6667, 0.5278], ["N", 0.8333, 0.1667, 0.5278], ["Ga", 0.0, 0.5, 0.4862], ["Ga", 0.1667, 0.8333, 0.4862], ["Ga", 0.0, 0.0, 0.4862], ["Ga", 0.1667, 0.3333, 0.4862], ["Ga", 0.3333, 0.6667, 0.4862], ["Ga", 0.3333, 0.1667, 0.4862], ["Ga", 0.5, 0.5, 0.4862], ["Ga", 0.6667, 0.8333, 0.4862], ["Ga", 0.5, 0.0, 0.4862], ["Ga", 0.6667, 0.3333, 0.4862], ["Ga", 0.8333, 0.6667, 0.4862], ["Ga", 0.8333, 0.1667, 0.4862], ["N", 0.1667, 0.6667, 0.4726], ["N", 0.3333, 1.0, 0.4726], ["N", 0.1667, 0.1667, 0.4726], ["N", 0.3333, 0.5, 0.4726], ["N", 0.5, 0.8333, 0.4726], ["N", 0.5, 0.3333, 0.4726], ["N", 0.6667, 0.6667, 0.4726], ["N", 0.8333, 1.0, 0.4726], ["N", 0.6667, 0.1667, 0.4726], ["N", 0.8333, 0.5, 0.4726], ["N", 0.0, 0.8333, 0.4726], ["N", 1.0, 0.3333, 0.4726], ["Ga", 0.1667, 0.6667, 0.431], ["Ga", 0.3333, 1.0, 0.431], ["Ga", 0.1667, 0.1667, 0.431], ["Ga", 0.3333, 0.5, 0.431], ["Ga", 0.5, 0.8333, 0.431], ["Ga", 0.5, 0.3333, 0.431], ["Ga", 0.6667, 0.6667, 0.431], ["Ga", 0.8333, 1.0, 0.431], ["Ga", 0.6667, 0.1667, 0.431], ["Ga", 0.8333, 0.5, 0.431], ["Ga", 0.0, 0.8333, 0.431], ["Ga", 1.0, 0.3333, 0.431], ["N", 0.0, 0.5, 0.4173], ["N", 0.1667, 0.8333, 0.4173], ["N", 0.0, 0.0, 0.4173], ["N", 0.1667, 0.3333, 0.4173], ["N", 0.3333, 0.6667, 0.4173], ["N", 0.3333, 0.1667, 0.4173], ["N", 0.5, 0.5, 0.4173], ["N", 0.6667, 0.8333, 0.4173], ["N", 0.5, 0.0, 0.4173], ["N", 0.6667, 0.3333, 0.4173], ["N", 0.8333, 0.6667, 0.4173], ["N", 0.8333, 0.1667, 0.4173], ["Ga", 0.0, 0.5, 0.3757], ["Ga", 0.1667, 0.8333, 0.3757], ["Ga", 0.0, 0.0, 0.3757], ["Ga", 0.1667, 0.3333, 0.3757], ["Ga", 0.3333, 0.6667, 0.3757], ["Ga", 0.3333, 0.1667, 0.3757], ["Ga", 0.5, 0.5, 0.3757], ["Ga", 0.6667, 0.8333, 0.3757], ["Ga", 0.5, 0.0, 0.3757], ["Ga", 0.6667, 0.3333, 0.3757], ["Ga", 0.8333, 0.6667, 0.3757], ["Ga", 0.8333, 0.1667, 0.3757], ["N", 0.1667, 0.6667, 0.3621], ["N", 0.3333, 1.0, 0.3621], ["N", 0.1667, 0.1667, 0.3621], ["N", 0.3333, 0.5, 0.3621], ["N", 0.5, 0.8333, 0.3621], ["N", 0.5, 0.3333, 0.3621], ["N", 0.6667, 0.6667, 0.3621], ["N", 0.8333, 1.0, 0.3621], ["N", 0.6667, 0.1667, 0.3621], ["N", 0.8333, 0.5, 0.3621], ["N", 0.0, 0.8333, 0.3621], ["N", 1.0, 0.3333, 0.3621], ["H", 0.3333, 1.0, 0.3404], ["H", 0.1667, 0.1667, 0.3404], ["H", 0.3333, 0.5, 0.3404], ["H", 0.5, 0.8333, 0.3404], ["H", 0.6667, 0.6667, 0.3404], ["H", 0.6667, 0.1667, 0.3404], ["H", 0.8333, 0.5, 0.3404], ["H", 0.0, 0.8333, 0.3404], ["H", 1.0, 0.3333, 0.3404], ["Ga", 0.9973, 0.4939, 0.9989], ["Ga", 0.1595, 0.8325, 0.9992], ["Ga", 0.9946, 0.998, 0.0007], ["Ga", 0.1666, 0.3282, 0.002], ["Ga", 0.3342, 0.6659, 1.0], ["Ga", 0.3273, 0.1636, 0.9973], ["Ga", 0.4989, 0.4985, 0.9995], ["Ga", 0.662, 0.8334, 0.0013], ["Ga", 0.4926, 0.9964, 0.9984], ["Ga", 0.6644, 0.3376, 0.9989], ["Ga", 0.8337, 0.6676, 0.0031], ["Ga", 0.8309, 0.166, 0.0018], ["N", 0.1642, 0.6643, 0.0117], ["N", 0.3288, 0.9973, 0.0126], ["N", 0.1613, 0.1609, 0.0144], ["N", 0.3328, 0.4982, 0.0133], ["N", 0.4989, 0.8346, 0.0144], ["N", 0.4957, 0.3305, 0.0134], ["N", 0.6652, 0.669, 0.0138], ["N", 0.8268, 0.9996, 0.0143], ["N", 0.6629, 0.1672, 0.0112], ["N", 0.8354, 0.5002, 0.0139], ["N", 0.9965, 0.834, 0.0155], ["N", 0.9978, 0.3294, 0.0146], ["Ga", 0.1661, 0.6666, 0.0542], ["Ga", 0.3325, 0.0001, 0.0542], ["Ga", 0.1666, 0.1656, 0.0553], ["Ga", 0.3339, 0.5, 0.055], ["Ga", 0.4999, 0.834, 0.0554], ["Ga", 0.4988, 0.3323, 0.0545], ["Ga", 0.666, 0.667, 0.0555], ["Ga", 0.8329, 0.9998, 0.0557], ["Ga", 0.6654, 0.1667, 0.0544], ["Ga", 0.8339, 0.4995, 0.0552], ["Ga", 0.0002, 0.8339, 0.056], ["Ga", 0.0001, 0.3332, 0.0557], ["N", 0.0, 0.5, 0.0688], ["N", 0.1667, 0.8333, 0.0688], ["N", 0.0, 0.0, 0.0688], ["N", 0.1667, 0.3333, 0.0688], ["N", 0.3333, 0.6667, 0.0688], ["N", 0.3333, 0.1667, 0.0688], ["N", 0.5, 0.5, 0.0688], ["N", 0.6667, 0.8333, 0.0688], ["N", 0.5, 0.0, 0.0688], ["N", 0.6667, 0.3333, 0.0688], ["N", 0.8333, 0.6667, 0.0688], ["N", 0.8333, 0.1667, 0.0688], ["Ga", 0.0, 0.5, 0.1105], ["Ga", 0.1667, 0.8333, 0.1105], ["Ga", 0.0, 0.0, 0.1105], ["Ga", 0.1667, 0.3333, 0.1105], ["Ga", 0.3333, 0.6667, 0.1105], ["Ga", 0.3333, 0.1667, 0.1105], ["Ga", 0.5, 0.5, 0.1105], ["Ga", 0.6667, 0.8333, 0.1105], ["Ga", 0.5, 0.0, 0.1105], ["Ga", 0.6667, 0.3333, 0.1105], ["Ga", 0.8333, 0.6667, 0.1105], ["Ga", 0.8333, 0.1667, 0.1105], ["N", 0.1667, 0.6667, 0.1241], ["N", 0.3333, 1.0, 0.1241], ["N", 0.1667, 0.1667, 0.1241], ["N", 0.3333, 0.5, 0.1241], ["N", 0.5, 0.8333, 0.1241], ["N", 0.5, 0.3333, 0.1241], ["N", 0.6667, 0.6667, 0.1241], ["N", 0.8333, 1.0, 0.1241], ["N", 0.6667, 0.1667, 0.1241], ["N", 0.8333, 0.5, 0.1241], ["N", 0.0, 0.8333, 0.1241], ["N", 1.0, 0.3333, 0.1241], ["Ga", 0.1667, 0.6667, 0.1657], ["Ga", 0.3333, 1.0, 0.1657], ["Ga", 0.1667, 0.1667, 0.1657], ["Ga", 0.3333, 0.5, 0.1657], ["Ga", 0.5, 0.8333, 0.1657], ["Ga", 0.5, 0.3333, 0.1657], ["Ga", 0.6667, 0.6667, 0.1657], ["Ga", 0.8333, 1.0, 0.1657], ["Ga", 0.6667, 0.1667, 0.1657], ["Ga", 0.8333, 0.5, 0.1657], ["Ga", 0.0, 0.8333, 0.1657], ["Ga", 1.0, 0.3333, 0.1657], ["N", 0.0, 0.5, 0.1793], ["N", 0.1667, 0.8333, 0.1793], ["N", 0.0, 0.0, 0.1793], ["N", 0.1667, 0.3333, 0.1793], ["N", 0.3333, 0.6667, 0.1793], ["N", 0.3333, 0.1667, 0.1793], ["N", 0.5, 0.5, 0.1793], ["N", 0.6667, 0.8333, 0.1793], ["N", 0.5, 0.0, 0.1793], ["N", 0.6667, 0.3333, 0.1793], ["N", 0.8333, 0.6667, 0.1793], ["N", 0.8333, 0.1667, 0.1793], ["Ga", 0.0, 0.5, 0.2209], ["Ga", 0.1667, 0.8333, 0.2209], ["Ga", 0.0, 0.0, 0.2209], ["Ga", 0.1667, 0.3333, 0.2209], ["Ga", 0.3333, 0.6667, 0.2209], ["Ga", 0.3333, 0.1667, 0.2209], ["Ga", 0.5, 0.5, 0.2209], ["Ga", 0.6667, 0.8333, 0.2209], ["Ga", 0.5, 0.0, 0.2209], ["Ga", 0.6667, 0.3333, 0.2209], ["Ga", 0.8333, 0.6667, 0.2209], ["Ga", 0.8333, 0.1667, 0.2209], ["N", 0.1667, 0.6667, 0.2345], ["N", 0.3333, 1.0, 0.2345], ["N", 0.1667, 0.1667, 0.2345], ["N", 0.3333, 0.5, 0.2345], ["N", 0.5, 0.8333, 0.2345], ["N", 0.5, 0.3333, 0.2345], ["N", 0.6667, 0.6667, 0.2345], ["N", 0.8333, 1.0, 0.2345], ["N", 0.6667, 0.1667, 0.2345], ["N", 0.8333, 0.5, 0.2345], ["N", 0.0, 0.8333, 0.2345], ["N", 1.0, 0.3333, 0.2345], ["H", 0.3333, 1.0, 0.2562], ["H", 0.1667, 0.1667, 0.2562], ["H", 0.3333, 0.5, 0.2562], ["H", 0.5, 0.8333, 0.2562], ["H", 0.6667, 0.6667, 0.2562], ["H", 0.6667, 0.1667, 0.2562], ["H", 0.8333, 0.5, 0.2562], ["H", 0.0, 0.8333, 0.2562], ["H", 1.0, 0.3333, 0.2562], ["Si", 0.2951, 0.6547, 0.7873], ["O", 0.3298, 0.6205, 0.641], ["Si", 0.2209, 0.8532, 0.8468], ["N", 0.3113, 0.3672, 0.775], ["O", 0.2015, 0.1769, 0.68], ["Si", 0.8124, 0.1593, 0.6839], ["O", 0.6804, 0.3222, 0.715], ["Si", 0.5912, 0.1081, 0.7657], ["N", 0.9493, 0.5521, 0.7855], ["O", 0.0362, 0.3006, 0.86], ["O", 0.2845, 0.3775, 0.8768], ["Si", 0.2354, 0.1478, 0.7121], ["O", 0.9808, 0.9203, 0.75], ["O", 0.298, 0.1618, 0.9604], ["O", 0.461, 0.319, 0.9067], ["Si", 0.5904, 0.4452, 0.8919], ["O", 0.3984, 0.4936, 0.8273], ["O", 0.5419, 0.5849, 0.632], ["O", 0.8599, 0.1517, 0.6315], ["O", 0.8726, 0.6956, 0.8276], ["O", 0.8349, 0.9792, 0.9111], ["O", 0.9498, 0.8179, 0.692], ["Si", 0.0648, 0.9483, 0.7818], ["O", 0.1766, 0.511, 0.8008], ["Si", 0.9674, 0.8249, 0.9492], ["O", 0.1194, 0.872, 0.869], ["O", 0.221, 0.0769, 0.7832], ["O", 0.8933, 0.471, 0.8373], ["Si", 0.3824, 0.5095, 0.752], ["O", 0.3661, 0.4413, 0.6722], ["Si", 0.7954, 0.3023, 0.734], ["Y", 0.8173, 0.0057, 0.75], ["Si", 0.8446, 0.4676, 0.8704], ["O", 0.1413, 0.528, 0.6831], ["O", 0.6433, 0.2821, 0.6364], ["O", 0.712, 0.8224, 0.7257], ["Si", 0.2991, 0.7159, 0.8906], ["O", 0.5424, 0.5228, 0.9617], ["O", 0.3358, 0.2567, 0.6308], ["Si", 0.8233, 0.9892, 0.9455], ["O", 0.5134, 0.0835, 0.7347], ["O", 0.0804, 0.8145, 0.7853], ["O", 0.6131, 0.992, 0.8331], ["O", 0.68, 0.4024, 0.8715], ["Si", 0.1649, 0.5002, 0.6506], ["Si", 0.8454, 0.8254, 0.829], ["O", 0.6231, 0.9734, 0.7749], ["N", 0.9342, 0.9502, 0.9623], ["O", 0.9022, 0.3226, 0.6759], ["O", 0.9193, 0.5706, 0.6816], ["O", 0.6568, 0.8797, 0.9559], ["O", 0.2291, 0.4417, 0.7352], ["O", 0.1881, 0.754, 0.9097], ["O", 0.0595, 0.5206, 0.6315], ["N", 0.7519, 0.2505, 0.7672], ["Si", 0.5199, 0.943, 0.8049], ["O", 0.8744, 0.0556, 0.6785], ["O", 0.0972, 0.8194, 0.9628], ["O", 0.4711, 0.1528, 0.6802], ["O", 0.0453, 0.3116, 0.9165], ["Si", 0.061, 0.7663, 0.8957], ["O", 0.3335, 0.8312, 0.865], ["O", 0.8656, 0.1527, 0.9577], ["Si", 0.1614, 0.2981, 0.7551], ["O", 0.9491, 0.9419, 0.8048], ["Si", 0.3624, 0.1122, 0.8048], ["Si", 0.6783, 0.5203, 0.9497], ["O", 0.1189, 0.7073, 0.8309], ["O", 0.826, 0.6693, 0.9618], ["O", 0.2863, 0.9922, 0.8292], ["Si", 0.5161, 0.1998, 0.7129], ["O", 0.5121, 0.5529, 0.7303], ["O", 0.8046, 0.1633, 0.7192], ["O", 0.886, 0.3705, 0.8887], ["O", 0.4075, 0.6606, 0.87], ["N", 0.4709, 0.0563, 0.7915], ["N", 0.4415, 0.2748, 0.8146], ["O", 0.1461, 0.3131, 0.9629], ["O", 0.9473, 0.4364, 0.726], ["O", 0.2205, 0.7057, 0.7638], ["O", 0.0282, 0.7189, 0.7341], ["O", 0.6876, 0.7861, 0.8249], ["O", 0.4182, 0.6485, 0.7693], ["Si", 0.4568, 0.5953, 0.658], ["O", 0.3919, 0.7849, 0.8089], ["Si", 0.5604, 0.1378, 0.6543], ["Y", 0.9584, 0.3622, 0.7992], ["O", 0.6867, 0.3889, 0.9617], ["Si", 0.3405, 0.3422, 0.8102], ["Si", 0.9605, 0.6202, 0.818], ["O", 0.9347, 0.6204, 0.8839], ["Si", 0.8523, 0.6695, 0.6748], ["N", 0.9833, 0.8455, 0.9137], ["Si", 0.0322, 0.8567, 0.7219], ["Si", 0.0408, 0.3917, 0.8876], ["Si", 0.0111, 0.3142, 0.9496], ["Si", 0.066, 0.6853, 0.7657], ["O", 0.1606, 0.3486, 0.6399], ["O", 0.4755, 0.9622, 0.9601], ["O", 0.5561, 0.5508, 0.8739], ["O", 0.7025, 0.6154, 0.6906], ["Si", 0.4785, 0.8304, 0.9466], ["O", 0.3831, 0.685, 0.9626], ["O", 0.1876, 0.9839, 0.7151], ["O", 0.5278, 0.7018, 0.6836], ["O", 0.7207, 0.8753, 0.6355], ["O", 0.4603, 0.0084, 0.6339], ["O", 0.8531, 0.683, 0.6405], ["Y", 0.2631, 0.2446, 0.9241], ["Si", 0.4067, 0.518, 0.8608], ["Si", 0.9776, 0.4725, 0.6922], ["O", 0.6984, 0.5474, 0.9164], ["O", 0.1843, 0.2403, 0.8276], ["Si", 0.8629, 0.0159, 0.6446], ["O", 0.0016, 0.0151, 0.6337], ["N", 0.1035, 0.1169, 0.8859], ["Si", 0.619, 0.6783, 0.7091], ["O", 0.9833, 0.4328, 0.9616], ["O", 0.0075, 0.229, 0.7696], ["O", 0.4449, 0.8008, 0.9128], ["O", 0.6582, 0.0922, 0.6716], ["O", 0.3978, 0.2396, 0.7218], ["Si", 0.9612, 0.9632, 0.8919], ["Y", 0.6184, 0.8487, 0.8607], ["Si", 0.267, 0.2945, 0.6563], ["O", 0.1345, 0.1763, 0.7321], ["O", 0.8674, 0.8913, 0.8625], ["O", 0.1708, 0.5476, 0.8884], ["Si", 0.1487, 0.2414, 0.8608]]}, "definitions": "The barrier for holes is the channel's valence edge less the insulator's, and that for electrons is the insulator's conduction edge less the channel's. By our own rule, the glass's valence edge passes over one filled level for every 20 anions, which in oxides usually puts it 0.2 to 0.7 eV under the highest, and with nitrogen can put it further. Its conduction edge passes over up to as many empty levels that are spread over fewer than ten atoms.", "run_times": ["r²SCAN and HSE06 on the channel's crystal (4 atoms): 11 s on 16 vCPUs (Intel Xeon).", "melt, quench and vibrations of the glass with PET-MAD, 6 runs (114 atoms): 2,465 to 4,131 s each on 4 vCPUs (AMD EPYC).", "r²SCAN relaxation of the glass in the DFT code, 6 runs (114 atoms): 252 to 622 s each on 16 vCPUs (Intel Xeon).", "levels of the glass in the DFT code, once with HSE06 and twice with dielectric-dependent PBE0, 6 runs (114 atoms): 255 to 846 s each on 16 vCPUs (Intel Xeon).", "melt and quench of the insulator on the channel with PET-MAD, 10 runs (297 atoms): 1,230 to 1,761 s each on 16 vCPUs (AMD EPYC).", "r²SCAN relaxation of the stack in the DFT code, 10 runs (387 atoms): 544 to 1,233 s each on 16 vCPUs (Intel Xeon)."]}